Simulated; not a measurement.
{"material": "NbC on Ge(110)", "family": "metallic compounds on silicon and germanium", "design": {"semiconductor": "Ge", "face": "(110)", "contact": "NbC"}, "name": "NbC on Ge(110)", "semiconductor": "Ge", "semiconductor_face": "(110)", "contact": "NbC", "contact_structure": "rock salt", "contact_space_group": "Fm-3m", "spin": "none, so any magnetic order is left out", "terminating_element": null, "segregated_element": null, "method": "Periodic cells of alternating semiconductor and contact, each with two interfaces and its own orientation of the contact, which takes the strain. The learned potential PET-MAD chose each cell's endings and arrangement. Our DFT code then relaxed all but the semiconductor's middle in r²SCAN (PAW, 480 eV). A barrier joins r²SCAN's Fermi level to the bulk's HSE06 band edges through the electrostatic potential in that middle, with spin–orbit coupling in the valence edge. It and the interface energy are means of the cell's two interfaces. The interface energy is against the bulk semiconductor and the strained contact, whose strain energy is the learned potential's, at the chemical potentials given, which are in the middle of any range that is left free, and against the pure element for any added atoms. That with no reservoir has each cell at the potentials that favour it least, of those that the two crystals allow. A relaxation has settled once its forces are under 0.12 eV/Å and the next step promises under 0.03 eV, or once they are under 0.35 eV/Å and two steps have gained under 0.03 eV.", "check_against_measurements": {"summary": "This method failed its comparison with measurements on such contacts. Against published barriers of 12 compound contacts on Si and Ge, half of them sputtered nitrides and most with one reading, it was 0.30 eV off (root mean square). The difference between two contacts was 0.36 eV off, which is worse than the 0.26 eV of predicting none, and had the right sign in only 7 of 18 pairs that differ by 0.2 eV or more. Three of the nitrides, including the worst miss, had an amorphous layer at the interface, which the calculation lacks, but it fails without them too. SiGe and interface energies are unchecked. So these values are this method's, and aren't known to be a real contact's.", "properties": {}}, "known_limit": "In the comparison with measurements, six of the seven contacts on Ge whose electron barriers were calculated under 0.35 eV measure 0.49 to 0.60 eV. So a low calculated electron barrier on Ge, or a high one for holes, is probably not a real contact's.", "notes": ["every interface is clean and at 0 K; the search lets the outer 3 to 4 Å of each crystal mix, which for a reactive metal can take up most or all of the contact, as that may be only 11 Å thick", "the search is short and can miss the lowest arrangement, and the barriers have no image lowering or band bending", "the k-mesh is shifted to leave out the zone's centre, so states at a band's very edge aren't sampled; a negative barrier means that the Fermi level lies in the band, and its size is rough", "VASP supplied the band edges' small steps from the k-mesh to the true extrema, and the spin–orbit shift"], "caution": "Some of these results are doubtful; see the notes after them.", "electron_barrier_eV": 0.48, "hole_barrier_eV": 0.18, "hse06_band_gap_eV": 0.65, "interface_energy_J_per_m2": 0.96, "interface_energy_with_no_reservoir_J_per_m2": 1.61, "values_are": "means over the cells", "cells_without_a_result": 0, "barrier_standard_error_eV": 0.09, "barrier_standard_error_is": "from these cells' scatter", "chemical_potentials_against_the_elements_eV": {"Ge": 0.0, "Nb": -0.69, "C": -0.69}, "cells": [{"contact_face": "(111)", "contact_strains_percent": [3.4, 1.3], "area_angstrom2": 91.1, "formula": "C50Ge99Nb60", "electron_barrier_eV": 0.46, "hole_barrier_eV": 0.19, "interface_energy_J_per_m2": 0.94, "rough_electron_barriers_at_the_semiconductors_upper_and_lower_faces_from_the_field_in_its_middle_eV": [0.35, 0.57], "depth_of_the_deepest_atom_whose_bonding_differs_from_the_bulks_angstrom": 6.0, "k_mesh": [6, 2, 1], "largest_force_eV_per_angstrom": 0.087, "relaxation_settled": true, "thickest_mixed_layer_angstrom": 0.0, "contact_atoms": 110, "contact_atoms_over_3.6_angstrom_from_the_semiconductors": 80, "structure_from_the_learned_potential": {"lattice_angstrom": [[0.0, 5.676, 0.0], [-16.053, 0.0, 0.0], [2.547, -0.361, 39.148]], "species": ["Nb", "Nb", "Nb", "Nb", "Nb", "Nb", "Nb", "Nb", "Nb", "Nb", "C", "C", "C", "C", "C", "C", "C", "C", "C", "C", "Nb", "Nb", "Nb", "Nb", "Nb", "Nb", "Nb", "Nb", "Nb", "Nb", "Ge", "Ge", "Ge", "Ge", "Ge", "Ge", "Ge", "Ge", "Ge", "Ge", "Ge", "Ge", "Ge", "Ge", "Ge", "Ge", "Ge", "Ge", "Ge", "Ge", "Ge", "Ge", "Ge", "Ge", "Ge", "Ge", "Ge", "Ge", "Ge", "Ge", "Ge", "Ge", "Ge", "Ge", "Ge", "Ge", "Ge", "Ge", "Ge", "Ge", "Ge", "Ge", "Ge", "Ge", "Ge", "Ge", "Ge", "Ge", "Ge", "Ge", "Ge", "Ge", "Ge", "Ge", "Ge", "Ge", "Ge", "Ge", "Ge", "Ge", "Ge", "Ge", "Ge", "Ge", "Ge", "Ge", "Ge", "Ge", "Ge", "Ge", "Ge", "Ge", "Ge", "Ge", "Ge", "Ge", "Ge", "Ge", "Ge", "Ge", "Ge", "Ge", "Ge", "Ge", "Ge", "Ge", "Ge", "Ge", "Ge", "Ge", "Ge", "Ge", "Ge", "Ge", "Ge", "Ge", "Ge", "Ge", "Ge", "Nb", "Nb", "Nb", "Nb", "Nb", "Nb", "Nb", "Nb", "Nb", "Nb", "C", "C", "C", "C", "C", "C", "C", "C", "C", "C", "Nb", "Nb", "Nb", "Nb", "Nb", "Nb", "Nb", "Nb", "Nb", "Nb", "C", "C", "C", "C", "C", "C", "C", "C", "C", "C", "Nb", "Nb", "Nb", "Nb", "Nb", "Nb", "Nb", "Nb", "Nb", "Nb", "C", "C", "C", "C", "C", "C", "C", "C", "C", "C", "Nb", "Nb", "Nb", "Nb", "Nb", "Nb", "Nb", "Nb", "Nb", "Nb", "C", "C", "C", "C", "C", "C", "C", "C", "C", "C"], "cartesian_positions_angstrom": [[-10.951, 5.354, -14.752], [-9.361, 2.52, -14.714], [-12.573, 2.572, -14.772], [-7.735, 5.337, -14.672], [-14.214, -0.289, -14.745], [-6.143, 2.502, -14.664], [0.246, 2.577, -14.716], [-4.53, -0.316, -14.648], [-1.349, 5.362, -14.665], [-2.928, 2.546, -14.635], [-9.369, 0.584, -13.426], [-12.588, 0.646, -13.512], [-14.177, 3.516, -13.463], [-10.977, 3.491, -13.445], [-7.769, 3.435, -13.394], [-4.522, 3.485, -13.332], [-6.138, 0.606, -13.346], [0.243, 0.666, -13.413], [-1.333, 3.5, -13.335], [-2.911, 0.671, -13.339], [-11.012, 1.57, -12.367], [-12.577, 4.465, -12.352], [-7.808, 1.557, -12.272], [-9.381, 4.384, -12.28], [-14.151, 1.621, -12.368], [-6.178, 4.361, -12.236], [0.318, 4.454, -12.266], [-2.925, 4.489, -12.203], [-1.274, 1.605, -12.241], [-4.557, 1.585, -12.241], [-14.351, -0.066, -10.216], [-12.58, 2.561, -10.44], [-9.567, 2.157, -10.241], [-7.704, -0.258, -10.2], [-4.84, -0.122, -10.178], [-1.177, 5.38, -10.099], [-10.86, -0.264, -10.299], [-6.175, 2.184, -10.192], [0.612, 2.547, -10.223], [-2.716, 3.221, -9.83], [-1.364, 1.69, -8.463], [-8.102, 4.377, -8.0], [-12.522, 5.269, -8.481], [-4.179, 4.387, -8.128], [-12.612, 2.823, -8.038], [-10.067, 2.904, -7.969], [-6.132, 2.96, -7.908], [0.635, 3.212, -7.713], [-14.047, 1.419, -6.02], [-10.033, 1.419, -6.02], [-6.02, 1.419, -6.02], [-2.007, 1.419, -6.02], [-12.04, 0.0, -6.02], [-8.027, 0.0, -6.02], [-4.013, 0.0, -6.02], [0.0, 0.0, -6.02], [-12.04, 4.257, -4.013], [-8.027, 4.257, -4.013], [-4.013, 4.257, -4.013], [0.0, 4.257, -4.013], [-10.033, 2.838, -4.013], [-6.02, 2.838, -4.013], [-2.007, 2.838, -4.013], [-14.047, 2.838, -4.013], [-10.033, 1.419, -2.007], [-6.02, 1.419, -2.007], [-2.007, 1.419, -2.007], [-14.047, 1.419, -2.007], [-8.027, 0.0, -2.007], [-4.013, 0.0, -2.007], [0.0, 0.0, -2.007], [-12.04, 0.0, -2.007], [-8.027, 4.257, 0.0], [-4.013, 4.257, 0.0], [0.0, 4.257, 0.0], [-12.04, 4.257, 0.0], [-6.02, 2.838, 0.0], [-2.007, 2.838, 0.0], [-14.047, 2.838, 0.0], [-10.033, 2.838, 0.0], [-6.02, 1.419, 2.007], [-2.007, 1.419, 2.007], [-14.047, 1.419, 2.007], [-10.033, 1.419, 2.007], [-4.013, 0.0, 2.007], [0.0, 0.0, 2.007], [-12.04, 0.0, 2.007], [-8.027, 0.0, 2.007], [-4.013, 4.257, 4.013], [0.0, 4.257, 4.013], [-12.04, 4.257, 4.013], [-8.027, 4.257, 4.013], [-2.007, 2.838, 4.013], [-14.047, 2.838, 4.013], [-10.033, 2.838, 4.013], [-6.02, 2.838, 4.013], [-2.007, 1.419, 6.02], [-14.047, 1.419, 6.02], [-10.033, 1.419, 6.02], [-6.02, 1.419, 6.02], [0.0, 0.0, 6.02], [-12.04, 0.0, 6.02], [-8.027, 0.0, 6.02], [-4.013, 0.0, 6.02], [-12.03, 4.246, 7.99], [-8.041, 4.248, 7.991], [-10.035, 2.859, 7.999], [-6.044, 2.857, 7.999], [-14.028, 2.855, 8.001], [-4.032, 4.226, 8.047], [-16.038, 4.228, 8.048], [-2.008, 2.79, 8.128], [-11.992, 5.687, 9.942], [-8.078, 5.688, 9.942], [-6.11, 1.46, 9.983], [-10.034, 1.453, 9.986], [-13.961, 1.456, 9.984], [-2.01, 1.192, 10.102], [-4.166, 5.585, 10.103], [-15.91, 5.58, 10.109], [-12.133, 4.764, 12.179], [-7.926, 4.77, 12.18], [-6.478, 2.493, 12.203], [-13.58, 2.485, 12.204], [-2.011, 4.608, 12.262], [-5.033, 4.78, 12.33], [-15.015, 4.78, 12.33], [-10.026, 2.099, 12.31], [-2.006, 1.567, 12.478], [-11.654, 3.048, 14.214], [-8.393, 3.051, 14.216], [-10.02, 0.233, 14.22], [-6.709, 0.266, 14.288], [-13.339, 0.265, 14.287], [-0.446, 0.164, 14.395], [-3.547, 0.164, 14.397], [-5.157, 3.071, 14.43], [-14.892, 3.072, 14.432], [-1.997, 3.072, 14.529], [-10.024, 4.0, 15.332], [-11.634, 1.156, 15.346], [-8.413, 1.155, 15.349], [-6.775, 4.023, 15.417], [-13.271, 4.024, 15.414], [-5.169, 1.168, 15.494], [-14.881, 1.168, 15.492], [-3.59, 4.019, 15.585], [-1.998, 1.138, 15.584], [-0.406, 4.022, 15.584], [-8.41, 4.951, 16.657], [-11.633, 4.953, 16.654], [-10.022, 2.125, 16.656], [-13.204, 2.116, 16.732], [-6.841, 2.116, 16.736], [-3.604, 2.088, 16.834], [-5.224, 4.98, 16.804], [-14.823, 4.981, 16.8], [-0.388, 2.09, 16.833], [-1.996, 4.98, 16.87], [-6.844, 0.24, 18.04], [-5.233, 3.066, 18.073], [-10.022, 0.246, 17.977], [-8.433, 3.085, 17.997], [-13.202, 0.242, 18.034], [-11.612, 3.087, 17.993], [-0.374, 0.218, 18.125], [-14.812, 3.068, 18.067], [-3.618, 0.216, 18.128], [-1.996, 3.054, 18.122], [-10.025, 4.045, 19.271], [-8.43, 1.2, 19.296], [-13.22, 4.035, 19.318], [-11.618, 1.204, 19.292], [-0.382, 4.007, 19.386], [-14.823, 1.197, 19.355], [-3.61, 4.004, 19.388], [-1.997, 1.184, 19.404], [-6.828, 4.03, 19.326], [-5.225, 1.192, 19.362], [-8.43, 4.999, 20.576], [-6.825, 2.148, 20.598], [-11.622, 5.003, 20.57], [-10.026, 2.168, 20.565], [-14.826, 4.976, 20.611], [-13.223, 2.152, 20.589], [-1.994, 4.955, 20.641], [-0.381, 2.122, 20.634], [-5.219, 4.969, 20.618], [-3.608, 2.119, 20.64], [-11.628, 3.116, 21.83], [-10.027, 0.286, 21.828], [-14.836, 3.099, 21.875], [-13.23, 0.276, 21.854], [-1.993, 3.083, 21.908], [-0.387, 0.256, 21.906], [-5.207, 3.094, 21.886], [-3.604, 0.246, 21.904], [-8.424, 3.111, 21.833], [-6.816, 0.269, 21.863], [-10.037, 4.082, 23.102], [-8.421, 1.224, 23.117], [-13.254, 4.067, 23.129], [-11.646, 1.245, 23.121], [-0.389, 4.037, 23.179], [-14.844, 1.208, 23.171], [-3.585, 4.026, 23.186], [-1.984, 1.193, 23.194], [-6.803, 4.042, 23.137], [-5.201, 1.19, 23.169]]}, "structure_relaxed_in_r2scan": {"lattice_angstrom": [[0.0, 5.676, 0.0], [-16.053, 0.0, 0.0], [2.571, -0.284, 39.254]], "species": ["Nb", "Nb", "Nb", "Nb", "Nb", "Nb", "Nb", "Nb", "Nb", "Nb", "C", "C", "C", "C", "C", "C", "C", "C", "C", "C", "Nb", "Nb", "Nb", "Nb", "Nb", "Nb", "Nb", "Nb", "Nb", "Nb", "Ge", "Ge", "Ge", "Ge", "Ge", "Ge", "Ge", "Ge", "Ge", "Ge", "Ge", "Ge", "Ge", "Ge", "Ge", "Ge", "Ge", "Ge", "Ge", "Ge", "Ge", "Ge", "Ge", "Ge", "Ge", "Ge", "Ge", "Ge", "Ge", "Ge", "Ge", "Ge", "Ge", "Ge", "Ge", "Ge", "Ge", "Ge", "Ge", "Ge", "Ge", "Ge", "Ge", "Ge", "Ge", "Ge", "Ge", "Ge", "Ge", "Ge", "Ge", "Ge", "Ge", "Ge", "Ge", "Ge", "Ge", "Ge", "Ge", "Ge", "Ge", "Ge", "Ge", "Ge", "Ge", "Ge", "Ge", "Ge", "Ge", "Ge", "Ge", "Ge", "Ge", "Ge", "Ge", "Ge", "Ge", "Ge", "Ge", "Ge", "Ge", "Ge", "Ge", "Ge", "Ge", "Ge", "Ge", "Ge", "Ge", "Ge", "Ge", "Ge", "Ge", "Ge", "Ge", "Ge", "Ge", "Ge", "Ge", "Nb", "Nb", "Nb", "Nb", "Nb", "Nb", "Nb", "Nb", "Nb", "Nb", "C", "C", "C", "C", "C", "C", "C", "C", "C", "C", "Nb", "Nb", "Nb", "Nb", "Nb", "Nb", "Nb", "Nb", "Nb", "Nb", "C", "C", "C", "C", "C", "C", "C", "C", "C", "C", "Nb", "Nb", "Nb", "Nb", "Nb", "Nb", "Nb", "Nb", "Nb", "Nb", "C", "C", "C", "C", "C", "C", "C", "C", "C", "C", "Nb", "Nb", "Nb", "Nb", "Nb", "Nb", "Nb", "Nb", "Nb", "Nb", "C", "C", "C", "C", "C", "C", "C", "C", "C", "C"], "cartesian_positions_angstrom": [[-10.985, 5.289, -14.791], [-9.394, 2.462, -14.748], [-12.606, 2.502, -14.822], [-7.761, 5.296, -14.736], [-14.238, -0.351, -14.76], [-6.164, 2.464, -14.732], [0.242, 2.504, -14.76], [-4.569, -0.378, -14.718], [-1.388, 5.313, -14.721], [-2.94, 2.485, -14.672], [-9.388, 0.53, -13.502], [-12.615, 0.601, -13.544], [-14.216, 3.461, -13.512], [-11.005, 3.422, -13.516], [-7.802, 3.398, -13.465], [-4.548, 3.446, -13.422], [-6.167, 0.563, -13.454], [0.232, 0.624, -13.478], [-1.359, 3.469, -13.417], [-2.944, 0.617, -13.424], [-11.021, 1.517, -12.407], [-12.599, 4.377, -12.388], [-7.804, 1.489, -12.323], [-9.405, 4.347, -12.325], [-14.163, 1.567, -12.386], [-6.215, 4.301, -12.275], [0.264, 4.429, -12.325], [-2.981, 4.459, -12.258], [-1.287, 1.574, -12.31], [-4.603, 1.526, -12.348], [-14.27, -0.204, -10.289], [-12.581, 2.489, -10.434], [-9.561, 2.05, -10.264], [-7.785, -0.381, -10.273], [-4.841, -0.121, -10.247], [-1.257, 5.667, -10.11], [-10.944, -0.383, -10.332], [-6.085, 2.292, -10.297], [0.679, 2.766, -10.216], [-2.51, 3.539, -9.72], [-1.402, 1.871, -8.355], [-8.049, 4.359, -8.001], [-12.504, 5.161, -8.415], [-4.2, 4.453, -8.132], [-12.513, 2.706, -8.026], [-9.988, 2.857, -8.004], [-6.084, 2.929, -7.954], [0.64, 3.233, -7.683], [-14.047, 1.419, -6.02], [-10.033, 1.419, -6.02], [-6.02, 1.419, -6.02], [-2.007, 1.419, -6.02], [-12.04, 0.0, -6.02], [-8.027, 0.0, -6.02], [-4.013, 0.0, -6.02], [0.0, 0.0, -6.02], [-12.04, 4.257, -4.013], [-8.027, 4.257, -4.013], [-4.013, 4.257, -4.013], [0.0, 4.257, -4.013], [-10.033, 2.838, -4.013], [-6.02, 2.838, -4.013], [-2.007, 2.838, -4.013], [-14.047, 2.838, -4.013], [-10.033, 1.419, -2.007], [-6.02, 1.419, -2.007], [-2.007, 1.419, -2.007], [-14.047, 1.419, -2.007], [-8.027, 0.0, -2.007], [-4.013, 0.0, -2.007], [0.0, 0.0, -2.007], [-12.04, 0.0, -2.007], [-8.027, 4.257, 0.0], [-4.013, 4.257, 0.0], [0.0, 4.257, 0.0], [-12.04, 4.257, 0.0], [-6.02, 2.838, 0.0], [-2.007, 2.838, 0.0], [-14.047, 2.838, 0.0], [-10.033, 2.838, 0.0], [-6.02, 1.419, 2.007], [-2.007, 1.419, 2.007], [-14.047, 1.419, 2.007], [-10.033, 1.419, 2.007], [-4.013, 0.0, 2.007], [0.0, 0.0, 2.007], [-12.04, 0.0, 2.007], [-8.027, 0.0, 2.007], [-4.013, 4.257, 4.013], [0.0, 4.257, 4.013], [-12.04, 4.257, 4.013], [-8.027, 4.257, 4.013], [-2.007, 2.838, 4.013], [-14.047, 2.838, 4.013], [-10.033, 2.838, 4.013], [-6.02, 2.838, 4.013], [-2.007, 1.419, 6.02], [-14.047, 1.419, 6.02], [-10.033, 1.419, 6.02], [-6.02, 1.419, 6.02], [0.0, 0.0, 6.02], [-12.04, 0.0, 6.02], [-8.027, 0.0, 6.02], [-4.013, 0.0, 6.02], [-12.018, 4.257, 7.998], [-8.047, 4.258, 7.998], [-10.032, 2.867, 7.98], [-6.056, 2.861, 7.994], [-14.01, 2.861, 7.995], [-4.038, 4.222, 8.038], [-16.027, 4.224, 8.039], [-2.006, 2.796, 8.11], [-11.969, 5.678, 9.972], [-8.096, 5.678, 9.973], [-6.132, 1.454, 9.976], [-10.033, 1.477, 9.964], [-13.931, 1.456, 9.978], [-2.007, 1.198, 10.072], [-4.177, 5.614, 10.056], [-15.889, 5.618, 10.055], [-11.789, 4.911, 12.293], [-8.265, 4.894, 12.29], [-6.337, 2.233, 12.297], [-13.706, 2.232, 12.299], [-2.015, 4.714, 12.302], [-4.931, 4.87, 12.339], [-15.159, 4.864, 12.34], [-10.027, 2.206, 12.295], [-2.007, 1.695, 12.435], [-11.65, 3.134, 14.283], [-8.411, 3.129, 14.283], [-10.032, 0.323, 14.262], [-6.754, 0.327, 14.302], [-13.308, 0.333, 14.303], [-0.434, 0.292, 14.405], [-3.578, 0.291, 14.402], [-5.196, 3.177, 14.434], [-14.864, 3.18, 14.433], [-2.004, 3.15, 14.499], [-10.032, 4.097, 15.419], [-11.651, 1.237, 15.434], [-8.412, 1.234, 15.436], [-6.797, 4.108, 15.48], [-13.266, 4.108, 15.479], [-5.191, 1.262, 15.528], [-14.871, 1.266, 15.526], [-3.604, 4.114, 15.594], [-2.007, 1.246, 15.594], [-0.401, 4.117, 15.592], [-8.419, 5.037, 16.716], [-11.647, 5.042, 16.709], [-10.033, 2.183, 16.729], [-13.223, 2.2, 16.755], [-6.84, 2.197, 16.756], [-3.629, 2.225, 16.836], [-5.208, 5.082, 16.821], [-14.853, 5.088, 16.822], [-0.38, 2.229, 16.833], [-2.003, 5.064, 16.846], [-6.839, 0.316, 18.064], [-5.23, 3.152, 18.094], [-10.032, 0.324, 18.026], [-8.438, 3.15, 18.035], [-13.225, 0.321, 18.066], [-11.624, 3.153, 18.036], [-0.386, 0.315, 18.122], [-14.831, 3.156, 18.095], [-3.622, 0.312, 18.123], [-2.005, 3.148, 18.129], [-10.028, 4.1, 19.355], [-8.422, 1.247, 19.389], [-13.239, 4.082, 19.387], [-11.632, 1.235, 19.386], [-0.4, 4.088, 19.455], [-14.836, 1.252, 19.42], [-3.608, 4.09, 19.449], [-2.002, 1.25, 19.424], [-6.815, 4.077, 19.392], [-5.241, 1.255, 19.422], [-8.431, 5.046, 20.623], [-6.822, 2.203, 20.638], [-11.64, 5.047, 20.62], [-10.035, 2.205, 20.616], [-14.84, 5.05, 20.657], [-13.238, 2.212, 20.634], [-1.999, 5.039, 20.671], [-0.397, 2.202, 20.669], [-5.221, 5.033, 20.656], [-3.608, 2.193, 20.671], [-11.629, 3.171, 21.845], [-10.044, 0.317, 21.866], [-14.84, 3.174, 21.896], [-13.243, 0.328, 21.88], [-1.994, 3.17, 21.922], [-0.407, 0.337, 21.906], [-5.234, 3.153, 21.896], [-3.606, 0.302, 21.895], [-8.423, 3.151, 21.836], [-6.823, 0.319, 21.866], [-10.033, 4.1, 23.174], [-8.426, 1.252, 23.184], [-13.252, 4.104, 23.198], [-11.644, 1.274, 23.187], [-0.395, 4.097, 23.238], [-14.846, 1.269, 23.222], [-3.6, 4.074, 23.23], [-1.999, 1.251, 23.233], [-6.816, 4.08, 23.199], [-5.208, 1.241, 23.219]]}}, {"contact_face": "(110)", "contact_strains_percent": [3.4, 3.4], "area_angstrom2": 45.6, "formula": "C21Ge58Nb27", "electron_barrier_eV": 0.62, "hole_barrier_eV": 0.03, "interface_energy_J_per_m2": 0.91, "k_mesh": [6, 4, 1], "largest_force_eV_per_angstrom": 0.051, "relaxation_settled": true, "thickest_mixed_layer_angstrom": 0.0, "contact_atoms": 48, "contact_atoms_over_3.6_angstrom_from_the_semiconductors": 30, "structure_from_the_learned_potential": {"lattice_angstrom": [[0.0, 5.676, 0.0], [-8.027, 0.0, 0.0], [-3.904, -1.242, 42.135]], "species": ["Nb", "Nb", "C", "C", "Nb", "C", "Nb", "Nb", "Nb", "C", "C", "C", "Nb", "Nb", "Nb", "Ge", "Ge", "Ge", "Ge", "Ge", "Ge", "Ge", "Ge", "Ge", "Ge", "Ge", "Ge", "Ge", "Ge", "Ge", "Ge", "Ge", "Ge", "Ge", "Ge", "Ge", "Ge", "Ge", "Ge", "Ge", "Ge", "Ge", "Ge", "Ge", "Ge", "Ge", "Ge", "Ge", "Ge", "Ge", "Ge", "Ge", "Ge", "Ge", "Ge", "Ge", "Ge", "Ge", "Ge", "Ge", "Ge", "Ge", "Ge", "Ge", "Ge", "Ge", "Ge", "Ge", "Ge", "Ge", "Ge", "Ge", "Ge", "Nb", "Nb", "Nb", "C", "C", "C", "Nb", "Nb", "Nb", "C", "Nb", "C", "C", "Nb", "Nb", "Nb", "Nb", "Nb", "C", "C", "C", "Nb", "Nb", "Nb", "C", "C", "C", "Nb", "Nb", "Nb", "C", "C", "C"], "cartesian_positions_angstrom": [[-7.431, 1.802, -18.956], [-2.058, 5.594, -18.954], [-6.082, 5.574, -18.958], [-3.396, 1.797, -18.943], [-4.734, 3.671, -18.934], [-0.735, 3.688, -18.934], [-4.776, 0.81, -17.564], [-7.438, 4.641, -17.47], [-2.056, 2.745, -17.456], [-3.387, 4.641, -17.412], [-6.056, 2.737, -17.386], [-0.729, 0.87, -17.376], [-7.387, 1.862, -16.018], [-2.113, 5.604, -16.018], [-4.642, 3.642, -15.98], [-6.244, 5.431, -15.08], [-0.521, 3.924, -14.929], [-2.731, 2.146, -14.643], [-5.411, 1.925, -14.039], [-3.917, 5.464, -13.984], [-8.01, 4.231, -12.313], [-2.044, 2.835, -12.175], [-5.984, 2.892, -11.889], [-3.975, 4.3, -11.836], [-0.012, 5.624, -10.187], [-1.976, 1.435, -10.12], [-6.044, 1.387, -9.987], [-3.985, 0.064, -9.921], [-0.01, 4.296, -8.078], [-1.977, 2.821, -8.062], [-6.046, 2.847, -8.017], [-3.999, 4.233, -8.001], [-6.02, 1.419, -6.02], [-2.007, 1.419, -6.02], [-4.013, 0.0, -6.02], [0.0, 0.0, -6.02], [-4.013, 4.257, -4.013], [0.0, 4.257, -4.013], [-2.007, 2.838, -4.013], [-6.02, 2.838, -4.013], [-2.007, 1.419, -2.007], [-6.02, 1.419, -2.007], [0.0, 0.0, -2.007], [-4.013, 0.0, -2.007], [0.0, 4.257, 0.0], [-4.013, 4.257, 0.0], [-6.02, 2.838, 0.0], [-2.007, 2.838, 0.0], [-6.02, 1.419, 2.007], [-2.007, 1.419, 2.007], [-4.013, 0.0, 2.007], [0.0, 0.0, 2.007], [-4.013, 4.257, 4.013], [0.0, 4.257, 4.013], [-2.007, 2.838, 4.013], [-6.02, 2.838, 4.013], [-2.007, 1.419, 6.02], [-6.02, 1.419, 6.02], [0.0, 0.0, 6.02], [-4.013, 0.0, 6.02], [-4.047, 4.175, 7.931], [-1.974, 2.881, 7.982], [-6.062, 2.81, 8.082], [-8.006, 4.331, 8.138], [-4.056, 5.639, 9.825], [-2.037, 1.359, 9.872], [-5.988, 1.427, 10.152], [-0.01, 5.696, 10.293], [-4.118, 4.466, 11.963], [-2.622, 2.328, 12.015], [-5.302, 2.101, 12.618], [-7.503, 0.324, 12.902], [-1.788, 4.495, 13.064], [-3.388, 0.611, 13.957], [-5.916, 4.319, 13.994], [-0.644, 2.384, 13.989], [-7.304, 3.374, 15.353], [-1.974, 1.512, 15.362], [-4.645, 5.282, 15.39], [-5.972, 1.504, 15.43], [-0.589, 5.284, 15.444], [-3.256, 3.439, 15.537], [-7.299, 0.559, 16.91], [-3.297, 0.581, 16.909], [-4.638, 2.451, 16.92], [-1.951, 4.349, 16.933], [-5.976, 4.334, 16.931], [-0.602, 2.449, 16.932], [-0.622, 5.288, 18.492], [-5.966, 1.507, 18.49], [-3.298, 3.394, 18.531], [-1.954, 1.507, 18.506], [-7.309, 3.393, 18.512], [-4.63, 5.286, 18.508], [-0.619, 2.449, 20.06], [-5.967, 4.345, 20.055], [-3.29, 0.565, 20.05], [-1.955, 4.34, 20.056], [-7.3, 0.56, 20.052], [-4.637, 2.444, 20.059], [-0.611, 5.292, 21.581], [-5.972, 1.504, 21.62], [-3.289, 3.398, 21.619], [-1.956, 1.498, 21.606], [-7.306, 3.395, 21.603], [-4.629, 5.287, 21.599]]}, "structure_relaxed_in_r2scan": {"lattice_angstrom": [[0.0, 5.676, 0.0], [-8.027, 0.0, 0.0], [-3.894, -1.227, 42.163]], "species": ["Nb", "Nb", "C", "C", "Nb", "C", "Nb", "Nb", "Nb", "C", "C", "C", "Nb", "Nb", "Nb", "Ge", "Ge", "Ge", "Ge", "Ge", "Ge", "Ge", "Ge", "Ge", "Ge", "Ge", "Ge", "Ge", "Ge", "Ge", "Ge", "Ge", "Ge", "Ge", "Ge", "Ge", "Ge", "Ge", "Ge", "Ge", "Ge", "Ge", "Ge", "Ge", "Ge", "Ge", "Ge", "Ge", "Ge", "Ge", "Ge", "Ge", "Ge", "Ge", "Ge", "Ge", "Ge", "Ge", "Ge", "Ge", "Ge", "Ge", "Ge", "Ge", "Ge", "Ge", "Ge", "Ge", "Ge", "Ge", "Ge", "Ge", "Ge", "Nb", "Nb", "Nb", "C", "C", "C", "Nb", "Nb", "Nb", "C", "Nb", "C", "C", "Nb", "Nb", "Nb", "Nb", "Nb", "C", "C", "C", "Nb", "Nb", "Nb", "C", "C", "C", "Nb", "Nb", "Nb", "C", "C", "C"], "cartesian_positions_angstrom": [[-7.44, 1.776, -18.963], [-2.11, 5.592, -18.956], [-6.093, 5.572, -18.948], [-3.4, 1.79, -18.938], [-4.739, 3.643, -18.945], [-0.746, 3.677, -18.937], [-4.81, 0.789, -17.534], [-7.496, 4.628, -17.44], [-2.071, 2.703, -17.44], [-3.391, 4.634, -17.402], [-6.088, 2.719, -17.392], [-0.735, 0.857, -17.387], [-7.405, 1.872, -16.007], [-2.113, 5.56, -15.999], [-4.682, 3.642, -15.997], [-6.226, 5.457, -15.069], [-0.499, 3.922, -14.84], [-2.742, 2.18, -14.64], [-5.43, 1.94, -14.009], [-3.893, 5.463, -13.963], [-8.004, 4.21, -12.276], [-2.054, 2.819, -12.162], [-5.967, 2.898, -11.854], [-3.968, 4.299, -11.81], [-0.012, 5.622, -10.169], [-1.974, 1.43, -10.1], [-6.043, 1.378, -9.972], [-3.979, 0.067, -9.902], [-0.01, 4.285, -8.067], [-1.978, 2.83, -8.056], [-6.048, 2.844, -8.013], [-4.004, 4.226, -7.994], [-6.02, 1.419, -6.02], [-2.007, 1.419, -6.02], [-4.013, 0.0, -6.02], [0.0, 0.0, -6.02], [-4.013, 4.257, -4.013], [0.0, 4.257, -4.013], [-2.007, 2.838, -4.013], [-6.02, 2.838, -4.013], [-2.007, 1.419, -2.007], [-6.02, 1.419, -2.007], [0.0, 0.0, -2.007], [-4.013, 0.0, -2.007], [0.0, 4.257, 0.0], [-4.013, 4.257, 0.0], [-6.02, 2.838, 0.0], [-2.007, 2.838, 0.0], [-6.02, 1.419, 2.007], [-2.007, 1.419, 2.007], [-4.013, 0.0, 2.007], [0.0, 0.0, 2.007], [-4.013, 4.257, 4.013], [0.0, 4.257, 4.013], [-2.007, 2.838, 4.013], [-6.02, 2.838, 4.013], [-2.007, 1.419, 6.02], [-6.02, 1.419, 6.02], [0.0, 0.0, 6.02], [-4.013, 0.0, 6.02], [-4.052, 4.168, 7.922], [-1.975, 2.882, 7.976], [-6.063, 2.81, 8.077], [-8.008, 4.325, 8.128], [-4.061, 5.638, 9.807], [-2.054, 1.354, 9.851], [-5.982, 1.436, 10.153], [-0.02, 5.707, 10.26], [-4.136, 4.47, 11.958], [-2.6, 2.316, 12.003], [-5.291, 2.076, 12.632], [-7.529, 0.332, 12.832], [-1.802, 4.475, 13.062], [-3.348, 0.614, 13.99], [-5.916, 4.37, 13.993], [-0.624, 2.382, 14.0], [-7.295, 3.397, 15.38], [-1.942, 1.535, 15.385], [-4.639, 5.296, 15.396], [-5.959, 1.55, 15.433], [-0.534, 5.301, 15.432], [-3.22, 3.465, 15.526], [-7.283, 0.576, 16.93], [-3.291, 0.611, 16.937], [-4.63, 2.463, 16.931], [-1.937, 4.356, 16.94], [-5.919, 4.336, 16.95], [-0.59, 2.477, 16.955], [-0.641, 5.28, 18.52], [-5.983, 1.51, 18.509], [-3.28, 3.383, 18.53], [-1.938, 1.521, 18.52], [-7.289, 3.405, 18.525], [-4.618, 5.303, 18.517], [-0.603, 2.46, 20.09], [-5.962, 4.351, 20.077], [-3.296, 0.567, 20.065], [-1.949, 4.351, 20.078], [-7.294, 0.572, 20.073], [-4.63, 2.454, 20.083], [-0.615, 5.318, 21.625], [-5.941, 1.515, 21.646], [-3.256, 3.421, 21.635], [-1.96, 1.505, 21.636], [-7.306, 3.399, 21.638], [-4.635, 5.297, 21.631]]}}, {"contact_face": "(111)", "contact_strains_percent": [0.8, -5.5], "area_angstrom2": 91.1, "formula": "C55Ge108Nb66", "electron_barrier_eV": 0.22, "hole_barrier_eV": 0.44, "interface_energy_J_per_m2": 0.75, "k_mesh": [4, 2, 1], "largest_force_eV_per_angstrom": 0.094, "relaxation_settled": true, "thickest_mixed_layer_angstrom": 0.0, "contact_atoms": 121, "contact_atoms_over_3.6_angstrom_from_the_semiconductors": 91, "structure_from_the_learned_potential": {"lattice_angstrom": [[8.027, 0.0, 0.0], [0.0, 11.351, 0.0], [1.304, 3.409, 42.026]], "species": ["Nb", "Nb", "Nb", "Nb", "Nb", "Nb", "Nb", "Nb", "Nb", "Nb", "Nb", "C", "C", "C", "C", "C", "C", "C", "C", "C", "C", "C", "Nb", "Nb", "Nb", "Nb", "Nb", "Nb", "Nb", "Nb", "Nb", "Nb", "Nb", "Ge", "Ge", "Ge", "Ge", "Ge", "Ge", "Ge", "Ge", "Ge", "Ge", "Ge", "Ge", "Ge", "Ge", "Ge", "Ge", "Ge", "Ge", "Ge", "Ge", "Ge", "Ge", "Ge", "Ge", "Ge", "Ge", "Ge", "Ge", "Ge", "Ge", "Ge", "Ge", "Ge", "Ge", "Ge", "Ge", "Ge", "Ge", "Ge", "Ge", "Ge", "Ge", "Ge", "Ge", "Ge", "Ge", "Ge", "Ge", "Ge", "Ge", "Ge", "Ge", "Ge", "Ge", "Ge", "Ge", "Ge", "Ge", "Ge", "Ge", "Ge", "Ge", "Ge", "Ge", "Ge", "Ge", "Ge", "Ge", "Ge", "Ge", "Ge", "Ge", "Ge", "Ge", "Ge", "Ge", "Ge", "Ge", "Ge", "Ge", "Ge", "Ge", "Ge", "Ge", "Ge", "Ge", "Ge", "Ge", "Ge", "Ge", "Ge", "Ge", "Ge", "Ge", "Ge", "Ge", "Ge", "Ge", "Ge", "Ge", "Ge", "Ge", "Ge", "Ge", "Ge", "Ge", "Ge", "Ge", "Nb", "Nb", "Nb", "Nb", "Nb", "Nb", "Nb", "Nb", "Nb", "Nb", "Nb", "C", "C", "C", "C", "C", "C", "C", "C", "C", "C", "C", "Nb", "Nb", "Nb", "Nb", "Nb", "Nb", "Nb", "Nb", "Nb", "Nb", "Nb", "C", "C", "C", "C", "C", "C", "C", "C", "C", "C", "C", "Nb", "Nb", "Nb", "Nb", "Nb", "Nb", "Nb", "Nb", "Nb", "Nb", "Nb", "C", "C", "C", "C", "C", "C", "C", "C", "C", "C", "C", "Nb", "Nb", "Nb", "Nb", "Nb", "Nb", "Nb", "Nb", "Nb", "Nb", "Nb", "C", "C", "C", "C", "C", "C", "C", "C", "C", "C", "C"], "cartesian_positions_angstrom": [[3.919, 8.808, -17.054], [6.131, 6.735, -17.022], [0.99, 7.741, -17.025], [3.184, 5.666, -17.009], [1.709, 10.87, -17.0], [0.274, 4.679, -17.004], [6.831, 9.854, -16.997], [7.556, 1.572, -16.989], [5.372, 3.628, -16.985], [2.472, 2.622, -16.978], [4.643, 0.565, -16.963], [4.381, 7.053, -15.742], [2.168, 9.124, -15.722], [7.318, 8.079, -15.687], [8.006, 11.205, -15.67], [6.569, 5.02, -15.675], [1.464, 6.005, -15.67], [0.754, 2.973, -15.655], [5.826, 1.898, -15.638], [5.112, 10.215, -15.654], [3.662, 3.951, -15.628], [2.93, 0.908, -15.632], [2.664, 7.452, -14.559], [5.565, 8.445, -14.555], [7.04, 3.295, -14.521], [3.364, 10.462, -14.518], [4.845, 5.389, -14.492], [1.206, 1.232, -14.476], [0.422, 9.462, -14.476], [7.792, 6.347, -14.407], [1.948, 4.319, -14.384], [4.126, 2.253, -14.357], [6.332, 0.197, -14.334], [5.98, 6.947, -12.427], [0.642, 11.106, -12.398], [1.171, 7.689, -12.404], [3.745, 8.534, -12.334], [0.03, 4.444, -12.275], [4.522, 10.994, -12.257], [2.03, 2.606, -12.245], [4.006, 4.322, -12.215], [5.966, 2.608, -12.191], [6.641, 9.553, -12.187], [1.778, 7.002, -10.102], [3.804, 5.537, -10.052], [0.194, 0.168, -10.022], [5.899, 6.803, -9.989], [7.924, 5.442, -9.975], [2.139, 1.629, -9.967], [6.178, 1.549, -9.965], [4.141, 0.227, -9.932], [6.015, 8.487, -8.128], [1.988, 8.489, -8.103], [0.011, 9.942, -8.102], [4.013, 9.932, -8.091], [3.997, 4.263, -7.987], [6.029, 2.888, -7.958], [0.013, 4.202, -7.93], [2.033, 2.889, -7.926], [6.02, 7.095, -6.02], [6.02, 1.419, -6.02], [2.007, 7.095, -6.02], [2.007, 1.419, -6.02], [0.0, 0.0, -6.02], [0.0, 5.676, -6.02], [4.013, 0.0, -6.02], [4.013, 5.676, -6.02], [0.0, 9.932, -4.013], [0.0, 4.257, -4.013], [4.013, 9.932, -4.013], [4.013, 4.257, -4.013], [2.007, 2.838, -4.013], [2.007, 8.514, -4.013], [6.02, 2.838, -4.013], [6.02, 8.514, -4.013], [2.007, 1.419, -2.007], [2.007, 7.095, -2.007], [6.02, 1.419, -2.007], [6.02, 7.095, -2.007], [4.013, 5.676, -2.007], [4.013, 0.0, -2.007], [0.0, 5.676, -2.007], [0.0, 0.0, -2.007], [4.013, 4.257, 0.0], [4.013, 9.932, 0.0], [0.0, 4.257, 0.0], [0.0, 9.932, 0.0], [6.02, 8.514, 0.0], [6.02, 2.838, 0.0], [2.007, 8.514, 0.0], [2.007, 2.838, 0.0], [6.02, 7.095, 2.007], [6.02, 1.419, 2.007], [2.007, 7.095, 2.007], [2.007, 1.419, 2.007], [0.0, 0.0, 2.007], [0.0, 5.676, 2.007], [4.013, 0.0, 2.007], [4.013, 5.676, 2.007], [0.0, 9.932, 4.013], [0.0, 4.257, 4.013], [4.013, 9.932, 4.013], [4.013, 4.257, 4.013], [2.007, 2.838, 4.013], [2.007, 8.514, 4.013], [6.02, 2.838, 4.013], [6.02, 8.514, 4.013], [2.007, 1.419, 6.02], [2.007, 7.095, 6.02], [6.02, 1.419, 6.02], [6.02, 7.095, 6.02], [4.013, 5.676, 6.02], [4.013, 0.0, 6.02], [0.0, 5.676, 6.02], [0.0, 0.0, 6.02], [1.989, 8.57, 7.928], [7.995, 9.882, 7.928], [4.002, 9.879, 7.957], [6.033, 8.504, 7.987], [6.02, 2.839, 8.089], [1.994, 2.831, 8.099], [0.017, 4.281, 8.103], [4.018, 4.283, 8.13], [5.886, 1.195, 9.932], [3.854, 11.219, 9.961], [7.89, 11.147, 9.968], [2.104, 7.33, 9.974], [4.13, 5.965, 9.994], [1.815, 1.248, 10.012], [6.228, 7.228, 10.051], [0.226, 5.764, 10.103], [3.379, 3.255, 12.178], [4.062, 10.156, 12.185], [6.019, 8.452, 12.205], [7.992, 10.179, 12.244], [5.5, 1.802, 12.249], [1.974, 8.332, 12.273], [6.281, 4.246, 12.321], [0.846, 5.053, 12.392], [1.396, 1.657, 12.39], [4.039, 5.871, 12.434], [3.685, 1.245, 14.326], [5.889, 10.546, 14.347], [0.043, 8.478, 14.376], [2.224, 6.454, 14.402], [1.566, 3.332, 14.466], [0.784, 0.214, 14.467], [5.17, 7.415, 14.487], [6.648, 2.331, 14.512], [2.976, 9.502, 14.516], [7.352, 5.347, 14.539], [4.451, 4.353, 14.545], [6.356, 8.847, 15.624], [7.085, 0.536, 15.63], [4.191, 10.896, 15.634], [4.906, 2.58, 15.65], [1.234, 9.823, 15.652], [0.522, 6.788, 15.663], [3.444, 7.776, 15.674], [2.009, 1.588, 15.665], [2.697, 4.713, 15.68], [7.846, 3.674, 15.711], [5.635, 5.744, 15.732], [5.375, 0.879, 16.962], [7.546, 10.175, 16.972], [4.646, 9.171, 16.981], [3.188, 2.943, 16.989], [2.462, 11.225, 16.985], [1.716, 8.118, 16.999], [0.282, 1.931, 16.992], [6.833, 7.132, 17.001], [0.999, 5.056, 17.015], [3.888, 6.061, 17.016], [6.102, 3.996, 17.046], [2.183, 6.406, 18.364], [7.286, 5.376, 18.347], [4.369, 4.329, 18.354], [2.92, 9.494, 18.336], [8.028, 8.472, 18.349], [5.103, 7.439, 18.342], [3.65, 1.232, 18.334], [0.731, 0.197, 18.328], [5.837, 10.521, 18.339], [1.459, 3.299, 18.336], [6.567, 2.257, 18.339], [1.196, 9.84, 19.681], [6.301, 8.804, 19.691], [3.384, 7.776, 19.69], [1.921, 1.576, 19.685], [7.034, 0.547, 19.677], [4.114, 10.867, 19.681], [2.651, 4.668, 19.696], [7.76, 3.64, 19.691], [4.844, 2.606, 19.692], [0.458, 6.738, 19.694], [5.567, 5.712, 19.697], [1.649, 8.101, 21.01], [6.753, 7.068, 21.014], [3.832, 6.038, 21.014], [2.384, 11.198, 21.008], [7.492, 10.164, 21.007], [4.57, 9.134, 21.008], [3.107, 2.938, 21.012], [0.191, 1.913, 21.009], [5.301, 0.875, 21.01], [0.913, 5.004, 21.014], [6.023, 3.976, 21.01], [0.647, 0.19, 22.322], [5.757, 10.498, 22.322], [2.84, 9.472, 22.325], [1.376, 3.283, 22.334], [6.481, 2.253, 22.327], [3.564, 1.218, 22.328], [2.102, 6.37, 22.338], [7.21, 5.342, 22.34], [4.291, 4.312, 22.343], [7.94, 8.433, 22.329], [5.022, 7.405, 22.329], [1.113, 9.794, 23.655], [6.221, 8.761, 23.677], [3.294, 7.729, 23.672], [1.839, 1.551, 23.683], [6.955, 0.52, 23.665], [4.038, 10.825, 23.673], [2.566, 4.655, 23.692], [7.673, 3.618, 23.687], [4.756, 2.595, 23.681], [0.377, 6.706, 23.685], [5.487, 5.679, 23.684]]}, "structure_relaxed_in_r2scan": {"lattice_angstrom": [[8.027, 0.0, 0.0], [0.0, 11.351, 0.0], [1.282, 3.438, 41.915]], "species": ["Nb", "Nb", "Nb", "Nb", "Nb", "Nb", "Nb", "Nb", "Nb", "Nb", "Nb", "C", "C", "C", "C", "C", "C", "C", "C", "C", "C", "C", "Nb", "Nb", "Nb", "Nb", "Nb", "Nb", "Nb", "Nb", "Nb", "Nb", "Nb", "Ge", "Ge", "Ge", "Ge", "Ge", "Ge", "Ge", "Ge", "Ge", "Ge", "Ge", "Ge", "Ge", "Ge", "Ge", "Ge", "Ge", "Ge", "Ge", "Ge", "Ge", "Ge", "Ge", "Ge", "Ge", "Ge", "Ge", "Ge", "Ge", "Ge", "Ge", "Ge", "Ge", "Ge", "Ge", "Ge", "Ge", "Ge", "Ge", "Ge", "Ge", "Ge", "Ge", "Ge", "Ge", "Ge", "Ge", "Ge", "Ge", "Ge", "Ge", "Ge", "Ge", "Ge", "Ge", "Ge", "Ge", "Ge", "Ge", "Ge", "Ge", "Ge", "Ge", "Ge", "Ge", "Ge", "Ge", "Ge", "Ge", "Ge", "Ge", "Ge", "Ge", "Ge", "Ge", "Ge", "Ge", "Ge", "Ge", "Ge", "Ge", "Ge", "Ge", "Ge", "Ge", "Ge", "Ge", "Ge", "Ge", "Ge", "Ge", "Ge", "Ge", "Ge", "Ge", "Ge", "Ge", "Ge", "Ge", "Ge", "Ge", "Ge", "Ge", "Ge", "Ge", "Ge", "Ge", "Ge", "Nb", "Nb", "Nb", "Nb", "Nb", "Nb", "Nb", "Nb", "Nb", "Nb", "Nb", "C", "C", "C", "C", "C", "C", "C", "C", "C", "C", "C", "Nb", "Nb", "Nb", "Nb", "Nb", "Nb", "Nb", "Nb", "Nb", "Nb", "Nb", "C", "C", "C", "C", "C", "C", "C", "C", "C", "C", "C", "Nb", "Nb", "Nb", "Nb", "Nb", "Nb", "Nb", "Nb", "Nb", "Nb", "Nb", "C", "C", "C", "C", "C", "C", "C", "C", "C", "C", "C", "Nb", "Nb", "Nb", "Nb", "Nb", "Nb", "Nb", "Nb", "Nb", "Nb", "Nb", "C", "C", "C", "C", "C", "C", "C", "C", "C", "C", "C"], "cartesian_positions_angstrom": [[3.945, 8.775, -17.021], [6.142, 6.704, -16.998], [1.023, 7.75, -17.003], [3.218, 5.669, -16.975], [1.76, 10.834, -16.977], [0.303, 4.655, -16.97], [6.848, 9.824, -16.988], [7.598, 1.558, -16.968], [5.408, 3.618, -16.968], [2.474, 2.592, -16.974], [4.679, 0.549, -16.971], [4.428, 7.037, -15.703], [2.215, 9.103, -15.701], [7.34, 8.08, -15.68], [8.052, 11.178, -15.668], [6.621, 4.992, -15.665], [1.51, 6.008, -15.658], [0.781, 2.942, -15.642], [5.881, 1.879, -15.631], [5.159, 10.187, -15.669], [3.7, 3.949, -15.645], [2.988, 0.886, -15.649], [2.698, 7.435, -14.532], [5.61, 8.424, -14.53], [7.09, 3.29, -14.489], [3.434, 10.464, -14.527], [4.913, 5.369, -14.476], [1.277, 1.209, -14.467], [0.479, 9.454, -14.451], [7.844, 6.362, -14.407], [2.004, 4.294, -14.396], [4.176, 2.237, -14.382], [6.365, 0.167, -14.364], [5.95, 6.915, -12.418], [0.586, 11.168, -12.4], [1.156, 7.654, -12.373], [3.7, 8.632, -12.308], [0.08, 4.522, -12.289], [4.518, 11.125, -12.282], [2.082, 2.547, -12.253], [4.005, 4.371, -12.191], [5.909, 2.634, -12.169], [6.68, 9.516, -12.131], [1.78, 7.026, -10.053], [3.783, 5.55, -10.026], [0.163, 0.159, -10.008], [5.894, 6.804, -9.984], [7.928, 5.442, -9.968], [2.132, 1.608, -9.957], [6.171, 1.575, -9.959], [4.153, 0.224, -9.928], [6.01, 8.483, -8.123], [1.976, 8.507, -8.077], [-0.001, 9.943, -8.089], [4.012, 9.928, -8.091], [3.989, 4.266, -7.975], [6.019, 2.895, -7.948], [0.012, 4.199, -7.922], [2.029, 2.88, -7.924], [6.02, 7.095, -6.02], [6.02, 1.419, -6.02], [2.007, 7.095, -6.02], [2.007, 1.419, -6.02], [0.0, 0.0, -6.02], [0.0, 5.676, -6.02], [4.013, 0.0, -6.02], [4.013, 5.676, -6.02], [0.0, 9.932, -4.013], [0.0, 4.257, -4.013], [4.013, 9.932, -4.013], [4.013, 4.257, -4.013], [2.007, 2.838, -4.013], [2.007, 8.514, -4.013], [6.02, 2.838, -4.013], [6.02, 8.514, -4.013], [2.007, 1.419, -2.007], [2.007, 7.095, -2.007], [6.02, 1.419, -2.007], [6.02, 7.095, -2.007], [4.013, 5.676, -2.007], [4.013, 0.0, -2.007], [0.0, 5.676, -2.007], [0.0, 0.0, -2.007], [4.013, 4.257, 0.0], [4.013, 9.932, 0.0], [0.0, 4.257, 0.0], [0.0, 9.932, 0.0], [6.02, 8.514, 0.0], [6.02, 2.838, 0.0], [2.007, 8.514, 0.0], [2.007, 2.838, 0.0], [6.02, 7.095, 2.007], [6.02, 1.419, 2.007], [2.007, 7.095, 2.007], [2.007, 1.419, 2.007], [0.0, 0.0, 2.007], [0.0, 5.676, 2.007], [4.013, 0.0, 2.007], [4.013, 5.676, 2.007], [0.0, 9.932, 4.013], [0.0, 4.257, 4.013], [4.013, 9.932, 4.013], [4.013, 4.257, 4.013], [2.007, 2.838, 4.013], [2.007, 8.514, 4.013], [6.02, 2.838, 4.013], [6.02, 8.514, 4.013], [2.007, 1.419, 6.02], [2.007, 7.095, 6.02], [6.02, 1.419, 6.02], [6.02, 7.095, 6.02], [4.013, 5.676, 6.02], [4.013, 0.0, 6.02], [0.0, 5.676, 6.02], [0.0, 0.0, 6.02], [1.996, 8.572, 7.922], [8.005, 9.891, 7.927], [4.016, 9.876, 7.95], [6.045, 8.503, 7.978], [6.022, 2.842, 8.093], [2.009, 2.826, 8.091], [0.033, 4.262, 8.078], [4.024, 4.286, 8.123], [5.882, 1.196, 9.931], [3.866, 11.194, 9.963], [7.904, 11.164, 9.96], [2.106, 7.329, 9.97], [4.14, 5.967, 9.986], [1.848, 1.26, 10.011], [6.252, 7.216, 10.028], [0.23, 5.743, 10.055], [3.36, 3.256, 12.138], [4.132, 10.122, 12.169], [6.035, 8.395, 12.193], [7.95, 10.229, 12.257], [5.521, 1.648, 12.287], [1.929, 8.251, 12.292], [6.332, 4.143, 12.315], [0.85, 5.117, 12.378], [1.428, 1.606, 12.403], [4.083, 5.86, 12.422], [3.666, 1.265, 14.372], [5.854, 10.543, 14.388], [-0.0, 8.484, 14.402], [2.186, 6.416, 14.412], [1.524, 3.325, 14.456], [0.725, 0.219, 14.472], [5.118, 7.41, 14.481], [6.596, 2.316, 14.535], [2.941, 9.491, 14.494], [7.332, 5.345, 14.538], [4.419, 4.356, 14.537], [6.33, 8.831, 15.65], [7.042, 0.542, 15.656], [4.149, 10.9, 15.637], [4.872, 2.593, 15.676], [1.223, 9.838, 15.648], [0.494, 6.771, 15.664], [3.409, 7.788, 15.67], [1.978, 1.602, 15.674], [2.689, 4.7, 15.687], [7.815, 3.677, 15.708], [5.603, 5.743, 15.71], [5.35, 0.878, 16.978], [7.557, 10.188, 16.98], [4.622, 9.162, 16.975], [3.182, 2.957, 16.995], [2.433, 11.223, 16.974], [1.701, 8.125, 16.976], [0.244, 1.946, 16.985], [6.812, 7.11, 16.981], [0.981, 5.029, 17.01], [3.888, 6.076, 17.005], [6.085, 4.005, 17.028], [2.163, 6.406, 18.325], [7.277, 5.374, 18.325], [4.351, 4.339, 18.33], [2.899, 9.497, 18.303], [8.005, 8.468, 18.313], [5.086, 7.434, 18.317], [3.626, 1.236, 18.308], [0.707, 0.204, 18.304], [5.813, 10.523, 18.304], [1.433, 3.304, 18.317], [6.543, 2.265, 18.315], [1.18, 9.838, 19.679], [6.273, 8.805, 19.676], [3.36, 7.78, 19.683], [1.894, 1.575, 19.676], [7.01, 0.55, 19.678], [4.085, 10.863, 19.677], [2.633, 4.673, 19.697], [7.74, 3.643, 19.696], [4.825, 2.612, 19.689], [0.442, 6.748, 19.687], [5.554, 5.709, 19.685], [1.643, 8.109, 20.961], [6.749, 7.076, 20.96], [3.831, 6.049, 20.964], [2.373, 11.205, 20.961], [7.481, 10.168, 20.958], [4.563, 9.14, 20.961], [3.1, 2.947, 20.958], [0.185, 1.918, 20.965], [5.296, 0.879, 20.956], [0.913, 5.011, 20.961], [6.016, 3.987, 20.966], [0.653, 0.193, 22.226], [5.758, 10.508, 22.237], [2.845, 9.469, 22.236], [1.391, 3.29, 22.246], [6.487, 2.253, 22.233], [3.573, 1.222, 22.226], [2.104, 6.378, 22.242], [7.227, 5.353, 22.246], [4.302, 4.315, 22.244], [7.952, 8.436, 22.238], [5.04, 7.412, 22.246], [1.123, 9.812, 23.597], [6.227, 8.783, 23.605], [3.308, 7.749, 23.609], [1.852, 1.562, 23.605], [6.961, 0.527, 23.592], [4.035, 10.843, 23.597], [2.579, 4.662, 23.617], [7.687, 3.63, 23.614], [4.77, 2.601, 23.607], [0.387, 6.72, 23.618], [5.5, 5.694, 23.618]]}}, {"contact_face": "(100)", "contact_strains_percent": [3.4, -2.5], "area_angstrom2": 91.1, "formula": "C44Ge119Nb54", "electron_barrier_eV": 0.6, "hole_barrier_eV": 0.05, "interface_energy_J_per_m2": 1.22, "k_mesh": [4, 4, 1], "largest_force_eV_per_angstrom": 0.229, "relaxation_settled": false, "thickest_mixed_layer_angstrom": 0.0, "contact_atoms": 98, "contact_atoms_over_3.6_angstrom_from_the_semiconductors": 68, "structure_from_the_learned_potential": {"lattice_angstrom": [[8.027, 5.676, 0.0], [-8.027, 5.676, 0.0], [-5.036, 1.119, 42.89]], "species": ["C", "C", "C", "C", "C", "C", "C", "C", "C", "Nb", "Nb", "Nb", "Nb", "Nb", "Nb", "Nb", "Nb", "Nb", "Nb", "Nb", "Nb", "Nb", "Nb", "Nb", "Nb", "Nb", "Nb", "C", "C", "C", "Ge", "Ge", "Ge", "Ge", "Ge", "Ge", "Ge", "Ge", "Ge", "Ge", "Ge", "Ge", "Ge", "Ge", "Ge", "Ge", "Ge", "Ge", "Ge", "Ge", "Ge", "Ge", "Ge", "Ge", "Ge", "Ge", "Ge", "Ge", "Ge", "Ge", "Ge", "Ge", "Ge", "Ge", "Ge", "Ge", "Ge", "Ge", "Ge", "Ge", "Ge", "Ge", "Ge", "Ge", "Ge", "Ge", "Ge", "Ge", "Ge", "Ge", "Ge", "Ge", "Ge", "Ge", "Ge", "Ge", "Ge", "Ge", "Ge", "Ge", "Ge", "Ge", "Ge", "Ge", "Ge", "Ge", "Ge", "Ge", "Ge", "Ge", "Ge", "Ge", "Ge", "Ge", "Ge", "Ge", "Ge", "Ge", "Ge", "Ge", "Ge", "Ge", "Ge", "Ge", "Ge", "Ge", "Ge", "Ge", "Ge", "Ge", "Ge", "Ge", "Ge", "Ge", "Ge", "Ge", "Ge", "Ge", "Ge", "Ge", "Ge", "Ge", "Ge", "Ge", "Ge", "Ge", "Ge", "Ge", "Ge", "Ge", "Ge", "Ge", "Ge", "Ge", "Ge", "Ge", "Ge", "Ge", "Ge", "C", "C", "C", "C", "C", "Nb", "Nb", "Nb", "Nb", "Nb", "Nb", "Nb", "Nb", "Nb", "Nb", "Nb", "Nb", "Nb", "Nb", "Nb", "C", "Nb", "Nb", "C", "C", "Nb", "C", "C", "C", "C", "C", "C", "Nb", "Nb", "Nb", "Nb", "Nb", "Nb", "Nb", "Nb", "Nb", "C", "C", "C", "C", "C", "C", "C", "C", "C", "Nb", "Nb", "Nb", "Nb", "Nb", "Nb", "Nb", "Nb", "Nb", "C", "C", "C", "C", "C", "C", "C", "C", "C"], "cartesian_positions_angstrom": [[3.509, 7.156, -18.09], [-5.418, 5.895, -18.054], [1.708, 4.622, -18.056], [-0.943, 6.527, -18.021], [0.812, 9.04, -18.038], [-0.09, 2.096, -18.024], [6.166, 5.262, -18.03], [-3.66, 8.429, -18.022], [-2.743, 4.003, -18.008], [3.964, 4.962, -18.157], [-7.68, 5.564, -18.132], [-4.958, 3.704, -18.129], [-2.293, 1.787, -18.131], [-0.551, 4.29, -18.107], [1.29, 6.822, -18.117], [-1.429, 8.75, -18.089], [-3.156, 6.238, -18.058], [2.121, 2.403, -18.057], [1.714, 4.629, -15.968], [3.459, 7.256, -15.975], [-5.432, 5.792, -15.952], [-0.722, 6.457, -15.938], [0.942, 8.978, -15.94], [-3.865, 8.622, -15.928], [6.145, 5.306, -15.902], [-2.881, 3.978, -15.897], [-0.041, 1.989, -15.894], [-4.988, 3.669, -15.831], [1.371, 6.863, -15.809], [2.072, 2.422, -15.756], [-3.118, 6.355, -15.043], [-0.528, 4.208, -14.579], [-1.445, 8.662, -14.643], [-2.351, 1.82, -14.31], [3.937, 5.164, -14.28], [0.297, 11.05, -14.282], [1.947, 1.618, -13.901], [1.601, 6.53, -13.775], [-3.935, 4.352, -12.37], [2.08, 8.562, -12.134], [-1.926, 8.642, -12.129], [-0.146, 4.127, -12.089], [4.042, 4.317, -11.979], [-2.147, 2.694, -11.964], [0.102, 10.047, -11.99], [1.995, 2.937, -11.861], [-3.99, 5.603, -10.184], [-2.014, 7.109, -10.157], [-0.019, 5.687, -10.141], [1.997, 7.144, -10.097], [3.977, 5.695, -9.969], [-5.96, 7.072, -9.974], [6.001, 7.038, -9.953], [0.036, 0.042, -9.965], [-2.003, 8.482, -8.075], [-0.004, 4.29, -8.073], [-4.008, 4.288, -8.071], [2.018, 8.51, -8.044], [-2.01, 2.856, -8.015], [2.003, 2.848, -8.007], [0.005, 9.916, -8.017], [4.014, 4.237, -8.007], [2.007, 7.095, -6.02], [-2.007, 7.095, -6.02], [6.02, 7.095, -6.02], [-6.02, 7.095, -6.02], [-4.013, 5.676, -6.02], [0.0, 0.0, -6.02], [0.0, 5.676, -6.02], [4.013, 5.676, -6.02], [-4.013, 4.257, -4.013], [0.0, 9.932, -4.013], [0.0, 4.257, -4.013], [4.013, 4.257, -4.013], [-2.007, 8.514, -4.013], [2.007, 2.838, -4.013], [2.007, 8.514, -4.013], [-2.007, 2.838, -4.013], [-2.007, 7.095, -2.007], [-6.02, 7.095, -2.007], [2.007, 7.095, -2.007], [6.02, 7.095, -2.007], [-8.027, 5.676, -2.007], [4.013, 5.676, -2.007], [-4.013, 5.676, -2.007], [0.0, 5.676, -2.007], [0.0, 9.932, 0.0], [4.013, 4.257, 0.0], [-4.013, 4.257, 0.0], [0.0, 4.257, 0.0], [2.007, 2.838, 0.0], [-2.007, 2.838, 0.0], [-2.007, 8.514, 0.0], [2.007, 8.514, 0.0], [-6.02, 7.095, 2.007], [6.02, 7.095, 2.007], [-2.007, 7.095, 2.007], [2.007, 7.095, 2.007], [4.013, 5.676, 2.007], [0.0, 5.676, 2.007], [-8.027, 5.676, 2.007], [-4.013, 5.676, 2.007], [4.013, 4.257, 4.013], [0.0, 4.257, 4.013], [0.0, 9.932, 4.013], [-4.013, 4.257, 4.013], [-2.007, 2.838, 4.013], [2.007, 8.514, 4.013], [2.007, 2.838, 4.013], [-2.007, 8.514, 4.013], [6.02, 7.095, 6.02], [2.007, 7.095, 6.02], [-6.02, 7.095, 6.02], [-2.007, 7.095, 6.02], [0.0, 5.676, 6.02], [-4.013, 5.676, 6.02], [4.013, 5.676, 6.02], [0.0, 0.0, 6.02], [0.01, 9.898, 7.988], [-2.006, 2.891, 7.986], [4.001, 4.243, 7.995], [2.011, 2.836, 8.017], [-4.037, 4.259, 8.05], [-2.007, 8.48, 8.074], [0.017, 4.296, 8.089], [1.993, 8.463, 8.099], [5.976, 7.057, 9.879], [0.008, 0.051, 9.892], [3.934, 5.712, 9.936], [-5.961, 7.062, 9.998], [-3.974, 5.594, 10.129], [-1.987, 7.051, 10.128], [0.02, 5.637, 10.213], [1.972, 7.211, 10.281], [4.085, 4.307, 11.906], [0.014, 10.14, 11.942], [2.08, 2.852, 11.974], [-1.915, 8.625, 12.02], [-2.077, 2.47, 12.048], [-0.091, 4.024, 12.176], [-3.951, 4.194, 12.224], [1.91, 8.567, 12.51], [7.121, 6.206, 13.512], [4.535, 6.072, 13.558], [-5.702, 6.951, 13.882], [-3.454, 5.665, 14.219], [-1.609, 8.355, 14.474], [-0.583, 3.925, 14.664], [1.063, 6.301, 15.045], [2.085, 1.938, 15.806], [2.918, 8.901, 15.839], [3.85, 4.452, 15.837], [0.282, 10.779, 15.861], [5.611, 7.119, 15.902], [6.004, 4.961, 15.896], [-0.127, 1.576, 15.928], [0.748, 8.69, 15.925], [3.457, 6.708, 15.968], [-1.321, 6.139, 15.935], [-3.823, 8.027, 15.961], [-2.966, 3.499, 15.976], [1.776, 4.055, 16.009], [-5.628, 5.375, 16.03], [2.031, 1.942, 18.137], [2.908, 8.884, 18.136], [1.076, 6.37, 18.119], [0.203, 10.784, 18.145], [5.621, 7.031, 18.148], [3.844, 4.513, 18.147], [0.672, 8.577, 18.052], [-0.661, 3.883, 18.179], [-1.547, 8.27, 18.18], [-1.116, 6.071, 18.048], [6.042, 4.813, 18.066], [-3.311, 5.765, 18.204], [-3.768, 7.96, 18.075], [-2.889, 3.556, 18.08], [-0.198, 1.662, 18.103], [1.583, 4.171, 18.092], [3.353, 6.688, 18.109], [-5.551, 5.424, 18.144], [1.591, 4.178, 20.285], [3.362, 6.7, 20.309], [-2.899, 3.534, 20.288], [-3.796, 7.977, 20.285], [6.038, 4.826, 20.302], [-0.2, 1.649, 20.323], [-1.086, 6.067, 20.276], [0.696, 8.598, 20.284], [-5.566, 5.43, 20.335], [-3.326, 5.754, 20.359], [-1.546, 8.276, 20.328], [0.24, 10.798, 20.39], [-0.654, 3.858, 20.344], [1.131, 6.381, 20.328], [2.912, 8.9, 20.387], [2.02, 1.967, 20.379], [3.807, 4.494, 20.381], [5.593, 7.018, 20.383], [3.815, 4.483, 22.649], [5.599, 7.023, 22.649], [-0.66, 3.853, 22.66], [-1.546, 8.284, 22.601], [0.236, 10.804, 22.663], [2.026, 1.976, 22.675], [1.133, 6.376, 22.641], [2.926, 8.907, 22.657], [-3.326, 5.746, 22.639], [-1.095, 6.062, 22.562], [0.69, 8.585, 22.573], [-5.557, 5.436, 22.616], [1.576, 4.173, 22.611], [3.363, 6.692, 22.593], [-2.881, 3.54, 22.571], [-3.772, 7.954, 22.551], [6.038, 4.808, 22.54], [-0.201, 1.653, 22.628]]}, "structure_relaxed_in_r2scan": {"lattice_angstrom": [[8.027, 5.676, 0.0], [-8.027, 5.676, 0.0], [-4.788, 1.737, 42.676]], "species": ["C", "C", "C", "C", "C", "C", "C", "C", "C", "Nb", "Nb", "Nb", "Nb", "Nb", "Nb", "Nb", "Nb", "Nb", "Nb", "Nb", "Nb", "Nb", "Nb", "Nb", "Nb", "Nb", "Nb", "C", "C", "C", "Ge", "Ge", "Ge", "Ge", "Ge", "Ge", "Ge", "Ge", "Ge", "Ge", "Ge", "Ge", "Ge", "Ge", "Ge", "Ge", "Ge", "Ge", "Ge", "Ge", "Ge", "Ge", "Ge", "Ge", "Ge", "Ge", "Ge", "Ge", "Ge", "Ge", "Ge", "Ge", "Ge", "Ge", "Ge", "Ge", "Ge", "Ge", "Ge", "Ge", "Ge", "Ge", "Ge", "Ge", "Ge", "Ge", "Ge", "Ge", "Ge", "Ge", "Ge", "Ge", "Ge", "Ge", "Ge", "Ge", "Ge", "Ge", "Ge", "Ge", "Ge", "Ge", "Ge", "Ge", "Ge", "Ge", "Ge", "Ge", "Ge", "Ge", "Ge", "Ge", "Ge", "Ge", "Ge", "Ge", "Ge", "Ge", "Ge", "Ge", "Ge", "Ge", "Ge", "Ge", "Ge", "Ge", "Ge", "Ge", "Ge", "Ge", "Ge", "Ge", "Ge", "Ge", "Ge", "Ge", "Ge", "Ge", "Ge", "Ge", "Ge", "Ge", "Ge", "Ge", "Ge", "Ge", "Ge", "Ge", "Ge", "Ge", "Ge", "Ge", "Ge", "Ge", "Ge", "Ge", "Ge", "Ge", "Ge", "C", "C", "C", "C", "C", "Nb", "Nb", "Nb", "Nb", "Nb", "Nb", "Nb", "Nb", "Nb", "Nb", "Nb", "Nb", "Nb", "Nb", "Nb", "C", "Nb", "Nb", "C", "C", "Nb", "C", "C", "C", "C", "C", "C", "Nb", "Nb", "Nb", "Nb", "Nb", "Nb", "Nb", "Nb", "Nb", "C", "C", "C", "C", "C", "C", "C", "C", "C", "Nb", "Nb", "Nb", "Nb", "Nb", "Nb", "Nb", "Nb", "Nb", "C", "C", "C", "C", "C", "C", "C", "C", "C"], "cartesian_positions_angstrom": [[3.298, 6.869, -17.948], [-5.61, 5.602, -17.991], [1.542, 4.341, -17.919], [-1.141, 6.243, -17.879], [0.639, 8.744, -17.937], [-0.221, 1.816, -17.905], [5.991, 4.985, -17.904], [-3.837, 8.146, -17.908], [-2.958, 3.718, -17.937], [3.816, 4.703, -17.996], [-7.886, 5.263, -18.013], [-5.143, 3.4, -18.033], [-2.461, 1.508, -18.016], [-0.787, 4.003, -17.975], [1.05, 6.521, -17.975], [-1.62, 8.456, -17.991], [-3.333, 5.958, -18.011], [2.005, 2.127, -17.971], [1.566, 4.367, -15.853], [3.253, 6.977, -15.838], [-5.614, 5.505, -15.902], [-1.089, 6.233, -15.77], [0.751, 8.69, -15.835], [-3.915, 8.156, -15.809], [6.006, 5.07, -15.808], [-3.154, 3.792, -15.852], [-0.063, 1.67, -15.826], [-5.204, 3.374, -15.738], [1.073, 6.563, -15.66], [2.012, 2.174, -15.664], [-3.451, 5.882, -14.218], [-0.752, 3.887, -14.698], [-1.601, 8.457, -14.424], [-2.44, 1.675, -14.332], [3.805, 4.81, -14.338], [0.22, 10.799, -14.269], [2.27, 1.4, -13.772], [1.4, 6.421, -13.58], [-3.923, 4.358, -12.135], [2.053, 8.551, -12.182], [-1.897, 8.664, -11.987], [-0.059, 4.102, -12.19], [4.03, 4.259, -11.956], [-2.114, 2.659, -12.034], [0.115, 10.045, -11.916], [2.026, 2.85, -11.823], [-3.994, 5.671, -10.043], [-1.979, 7.085, -10.093], [0.004, 5.636, -10.156], [2.004, 7.141, -10.103], [3.969, 5.698, -9.982], [-5.996, 7.076, -9.891], [5.983, 7.068, -9.957], [0.014, 0.062, -9.936], [-1.995, 8.492, -8.051], [0.002, 4.283, -8.063], [-4.011, 4.252, -8.029], [2.002, 8.503, -8.043], [-2.0, 2.856, -8.006], [2.01, 2.876, -7.97], [-0.002, 9.918, -8.004], [4.026, 4.248, -8.01], [2.007, 7.095, -6.02], [-2.007, 7.095, -6.02], [6.02, 7.095, -6.02], [-6.02, 7.095, -6.02], [-4.013, 5.676, -6.02], [0.0, 0.0, -6.02], [0.0, 5.676, -6.02], [4.013, 5.676, -6.02], [-4.013, 4.257, -4.013], [0.0, 9.932, -4.013], [0.0, 4.257, -4.013], [4.013, 4.257, -4.013], [-2.007, 8.514, -4.013], [2.007, 2.838, -4.013], [2.007, 8.514, -4.013], [-2.007, 2.838, -4.013], [-2.007, 7.095, -2.007], [-6.02, 7.095, -2.007], [2.007, 7.095, -2.007], [6.02, 7.095, -2.007], [-8.027, 5.676, -2.007], [4.013, 5.676, -2.007], [-4.013, 5.676, -2.007], [0.0, 5.676, -2.007], [0.0, 9.932, 0.0], [4.013, 4.257, 0.0], [-4.013, 4.257, 0.0], [0.0, 4.257, 0.0], [2.007, 2.838, 0.0], [-2.007, 2.838, 0.0], [-2.007, 8.514, 0.0], [2.007, 8.514, 0.0], [-6.02, 7.095, 2.007], [6.02, 7.095, 2.007], [-2.007, 7.095, 2.007], [2.007, 7.095, 2.007], [4.013, 5.676, 2.007], [0.0, 5.676, 2.007], [-8.027, 5.676, 2.007], [-4.013, 5.676, 2.007], [4.013, 4.257, 4.013], [0.0, 4.257, 4.013], [0.0, 9.932, 4.013], [-4.013, 4.257, 4.013], [-2.007, 2.838, 4.013], [2.007, 8.514, 4.013], [2.007, 2.838, 4.013], [-2.007, 8.514, 4.013], [6.02, 7.095, 6.02], [2.007, 7.095, 6.02], [-6.02, 7.095, 6.02], [-2.007, 7.095, 6.02], [0.0, 5.676, 6.02], [-4.013, 5.676, 6.02], [4.013, 5.676, 6.02], [0.0, 0.0, 6.02], [0.007, 9.9, 7.991], [-2.002, 2.891, 7.972], [4.009, 4.228, 7.97], [2.02, 2.838, 8.002], [-4.026, 4.266, 8.062], [-2.011, 8.474, 8.084], [0.018, 4.28, 8.067], [2.001, 8.492, 8.064], [6.006, 7.046, 9.846], [0.056, 0.057, 9.892], [3.974, 5.714, 9.879], [-5.939, 7.09, 9.991], [-4.003, 5.562, 10.181], [-2.015, 7.048, 10.152], [-0.002, 5.652, 10.15], [1.984, 7.154, 10.162], [4.104, 4.394, 11.898], [0.017, 10.145, 11.959], [2.083, 2.986, 11.9], [-1.924, 8.677, 12.024], [-2.071, 2.489, 11.991], [-0.125, 4.053, 12.094], [-3.967, 4.168, 12.351], [1.865, 8.427, 12.398], [7.185, 6.317, 13.452], [4.581, 6.216, 13.505], [-5.578, 7.19, 13.812], [-3.352, 5.98, 14.261], [-1.568, 8.566, 14.484], [-0.517, 4.253, 14.521], [1.226, 6.767, 14.461], [2.119, 2.321, 15.721], [2.974, 9.233, 15.771], [3.877, 4.784, 15.789], [0.336, 11.096, 15.822], [5.637, 7.392, 15.855], [6.055, 5.23, 15.856], [-0.108, 1.884, 15.861], [0.8, 8.992, 15.928], [3.499, 7.03, 15.92], [-1.076, 6.425, 15.899], [-3.802, 8.355, 15.925], [-2.894, 3.806, 15.9], [1.781, 4.458, 15.899], [-5.594, 5.705, 15.983], [2.05, 2.28, 18.057], [2.997, 9.225, 18.072], [1.155, 6.702, 18.056], [0.229, 11.1, 18.084], [5.708, 7.363, 18.082], [3.926, 4.83, 18.067], [0.755, 8.918, 18.024], [-0.617, 4.206, 18.088], [-1.494, 8.594, 18.109], [-1.035, 6.4, 18.013], [6.091, 5.137, 18.036], [-3.221, 6.091, 18.1], [-3.738, 8.284, 18.018], [-2.823, 3.871, 18.014], [-0.134, 1.988, 18.029], [1.657, 4.504, 17.996], [3.422, 7.019, 18.05], [-5.501, 5.762, 18.086], [1.66, 4.51, 20.213], [3.394, 7.026, 20.238], [-2.845, 3.872, 20.237], [-3.75, 8.278, 20.221], [6.083, 5.132, 20.256], [-0.108, 1.986, 20.268], [-1.017, 6.404, 20.229], [0.788, 8.92, 20.254], [-5.505, 5.768, 20.254], [-3.251, 6.086, 20.263], [-1.485, 8.595, 20.263], [0.296, 11.127, 20.291], [-0.599, 4.195, 20.248], [1.185, 6.705, 20.25], [2.982, 9.234, 20.295], [2.083, 2.294, 20.282], [3.872, 4.822, 20.285], [5.659, 7.348, 20.282], [3.9, 4.816, 22.538], [5.648, 7.359, 22.514], [-0.611, 4.194, 22.538], [-1.512, 8.592, 22.514], [0.279, 11.115, 22.53], [2.107, 2.296, 22.566], [1.19, 6.716, 22.552], [3.018, 9.238, 22.559], [-3.243, 6.082, 22.543], [-1.024, 6.4, 22.512], [0.758, 8.917, 22.506], [-5.5, 5.767, 22.539], [1.639, 4.505, 22.518], [3.414, 7.028, 22.508], [-2.812, 3.875, 22.487], [-3.724, 8.285, 22.494], [6.098, 5.138, 22.463], [-0.13, 1.993, 22.512]]}}], "notes_on_the_results": {"notes": ["the relaxation of cell 4 stopped before it had settled, so those values aren't a fully relaxed interface's", "at electron barriers under 0.28 eV the Fermi level is inside r²SCAN's own conduction band, whose electrons may hold the barrier up", "the search could add or remove atoms at the chemical potentials given, as if from a reservoir, and the interface energy includes what that gained; had the two crystals been their only source, with pure elements left over, the same cells would give 1.61 J/m², or less if those elements reacted in turn"]}, "run_times": ["structure search with the learned potential PET-MAD, 7 runs (106 to 229 atoms): 524 to 1,292 s each on 16 vCPUs (AMD EPYC).", "r²SCAN relaxation in our DFT code, 2 runs (106 to 209 atoms): 107 to 869 s each on 16 vCPUs (AMD EPYC, Intel Xeon).", "r²SCAN single point in our DFT code (209 atoms): 545 s on 60 vCPUs (AMD EPYC).", "r²SCAN single point in our DFT code (106 atoms): 163 s on 16 vCPUs (AMD EPYC).", "r²SCAN relaxation in our DFT code, 2 runs (217 to 229 atoms): 252 to 1,253 s each on 60 vCPUs (AMD EPYC, Intel Xeon).", "r²SCAN single point in our DFT code, 2 runs (217 to 229 atoms): 186 to 325 s each on 60 vCPUs (AMD EPYC, Intel Xeon)."]}